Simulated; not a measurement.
{"series": "Fluorite oxides with 1 Be on cation sites and 1 anion vacancy, in a cell of 32 formula units, stress-free", "what_changes": "the host", "about": "These values are gathered from the members' own records, and the series may have further members that aren't given here. A pair of members is compared in the methods that have both. The methods disagree on it if two put it in opposite orders, each by more than any stated margin, and it's otherwise too close to tell if one is within that margin. Signs are counted likewise. A percentage is null where the mean size is within the margin. Agreement between methods doesn't show that they're right.", "quantities": [{"quantity": "the monoclinic (P2₁/c) phase's energy over the polar phase's, in meV per formula unit"}, {"quantity": "the tetragonal (P4₂/nmc) phase's energy over the polar phase's, in meV per formula unit"}, {"quantity": "the polar phase's gap, in eV", "methods_and_checks": ["DFT, from structures that the learned potential PET-MAD proposed. Each semilocal functional has its own relaxations, and any other method is a single point on those of r²SCAN+rVV10. The gap counts a defect's level. The nearest checks against measurements follow. The HSE06 gap, against a film of Hf0.5Zr0.5O2: 6% too high on 1 value (mark 10%). This met our marks."], "members": [{"member": "Hf0.5Zr0.5O2", "r²SCAN+rVV10": 4.26, "r²SCAN": 4.32, "PBEsol": 3.84, "LDA": 3.8, "HSE06": 5.44}, {"member": "HfO2", "r²SCAN+rVV10": 4.22, "r²SCAN": 4.32, "PBEsol": 3.79, "LDA": 3.72, "HSE06": 5.4}, {"member": "ZrO2", "r²SCAN+rVV10": 4.0, "r²SCAN": 4.07, "PBEsol": 3.63, "LDA": 3.61, "HSE06": 5.14}], "agreement": {"margin": 0.03, "all methods": {"on_each_member's_sign": {"agree": 3, "disagree": 0}, "on_each_pair's_order": {"agree": 2, "disagree": 0, "too_close_to_tell": 1}}, "r²SCAN against r²SCAN+rVV10": {"on_each_member's_sign": {"agree": 3, "disagree": 0}, "on_each_pair's_order": {"agree": 2, "disagree": 0, "too_close_to_tell": 1}, "mean_difference": 0.0767, "mean_absolute_difference_as_percent_of_the_mean_size": 1.8, "mean_absolute_difference_in_changes_between_members_as_percent_of_their_mean_size": 15.4}, "PBEsol against r²SCAN+rVV10": {"on_each_member's_sign": {"agree": 3, "disagree": 0}, "on_each_pair's_order": {"agree": 3, "disagree": 0}, "mean_difference": -0.407, "mean_absolute_difference_as_percent_of_the_mean_size": 9.8, "mean_absolute_difference_in_changes_between_members_as_percent_of_their_mean_size": 23.1}, "LDA against r²SCAN+rVV10": {"on_each_member's_sign": {"agree": 3, "disagree": 0}, "on_each_pair's_order": {"agree": 3, "disagree": 0}, "mean_difference": -0.45, "mean_absolute_difference_as_percent_of_the_mean_size": 10.8, "mean_absolute_difference_in_changes_between_members_as_percent_of_their_mean_size": 42.3}, "HSE06 against r²SCAN+rVV10": {"on_each_member's_sign": {"agree": 3, "disagree": 0}, "on_each_pair's_order": {"agree": 3, "disagree": 0}, "mean_difference": 1.17, "mean_absolute_difference_as_percent_of_the_mean_size": 28.0, "mean_absolute_difference_in_changes_between_members_as_percent_of_their_mean_size": 15.4}}}, {"quantity": "the barrier to uniform reversal by the tetragonal structure, in meV per formula unit"}, {"quantity": "the barrier to uniform reversal across the cation planes, in meV per formula unit"}, {"quantity": "the barrier on the lowest free path found, in meV per formula unit"}, {"quantity": "the polarisation that reverses by the tetragonal structure, in μC/cm²", "methods_and_checks": ["DFT, from structures that the learned potential PET-MAD proposed. Each semilocal functional has its own relaxations, and any other method is a single point on those of r²SCAN+rVV10. The nearest checks against measurements follow, for r²SCAN+rVV10. The polarisation by the tetragonal route, against spontaneous ones inferred from Y-doped HfO2 films: 12% off on 3 values (mark 20%). This met our marks. That polarisation, against √3 times the remanent one of (111) HfO2 films with Ce, Y or Zr: 2.1 times as large on 5 values (mark 20%); the changes are 46% off; 2 of 2 go the right way. This missed our marks. A remanent value counts only the part of a film that is polar and switches."], "members": [{"member": "Hf0.5Zr0.5O2", "r²SCAN+rVV10": 47.0, "r²SCAN": 45.2, "PBEsol": 47.6, "LDA": 49.5}, {"member": "HfO2", "r²SCAN+rVV10": 50.5, "r²SCAN": 48.4, "PBEsol": 50.7, "LDA": 53.2}, {"member": "ZrO2", "r²SCAN+rVV10": 49.3, "r²SCAN": 47.2, "PBEsol": 49.7, "LDA": 51.6}], "agreement": {"margin": 0.3, "all methods": {"on_each_member's_sign": {"agree": 3, "disagree": 0}, "on_each_pair's_order": {"agree": 3, "disagree": 0}}, "r²SCAN against r²SCAN+rVV10": {"on_each_member's_sign": {"agree": 3, "disagree": 0}, "on_each_pair's_order": {"agree": 3, "disagree": 0}, "mean_difference": -2.0, "mean_absolute_difference_as_percent_of_the_mean_size": 4.1, "mean_absolute_difference_in_changes_between_members_as_percent_of_their_mean_size": 8.6}, "PBEsol against r²SCAN+rVV10": {"on_each_member's_sign": {"agree": 3, "disagree": 0}, "on_each_pair's_order": {"agree": 3, "disagree": 0}, "mean_difference": 0.4, "mean_absolute_difference_as_percent_of_the_mean_size": 0.8, "mean_absolute_difference_in_changes_between_members_as_percent_of_their_mean_size": 11.4}, "LDA against r²SCAN+rVV10": {"on_each_member's_sign": {"agree": 3, "disagree": 0}, "on_each_pair's_order": {"agree": 3, "disagree": 0}, "mean_difference": 2.5, "mean_absolute_difference_as_percent_of_the_mean_size": 5.1, "mean_absolute_difference_in_changes_between_members_as_percent_of_their_mean_size": 11.4}}}, {"quantity": "the polarisation that reverses across the cation planes, in μC/cm²", "methods_and_checks": ["DFT, from structures that the learned potential PET-MAD proposed. Each semilocal functional has its own relaxations, and any other method is a single point on those of r²SCAN+rVV10. The nearest checks against measurements follow, for r²SCAN+rVV10. The polarisation by the tetragonal route, against spontaneous ones inferred from Y-doped HfO2 films: 12% off on 3 values (mark 20%). This met our marks. That polarisation, against √3 times the remanent one of (111) HfO2 films with Ce, Y or Zr: 2.1 times as large on 5 values (mark 20%); the changes are 46% off; 2 of 2 go the right way. This missed our marks. A remanent value counts only the part of a film that is polar and switches."], "members": [{"member": "Hf0.5Zr0.5O2", "r²SCAN+rVV10": 71.3, "r²SCAN": 72.4, "PBEsol": 71.0, "LDA": 70.9}, {"member": "HfO2", "r²SCAN+rVV10": 70.3, "r²SCAN": 71.5, "PBEsol": 70.1, "LDA": 69.9}, {"member": "ZrO2", "r²SCAN+rVV10": 70.2, "r²SCAN": 71.8, "PBEsol": 70.8, "LDA": 70.8}], "agreement": {"margin": 0.3, "all methods": {"on_each_member's_sign": {"agree": 3, "disagree": 0}, "on_each_pair's_order": {"agree": 1, "disagree": 0, "too_close_to_tell": 2}}, "r²SCAN against r²SCAN+rVV10": {"on_each_member's_sign": {"agree": 3, "disagree": 0}, "on_each_pair's_order": {"agree": 2, "disagree": 0, "too_close_to_tell": 1}, "mean_difference": 1.3, "mean_absolute_difference_as_percent_of_the_mean_size": 1.8, "mean_absolute_difference_in_changes_between_members_as_percent_of_their_mean_size": 45.5}, "PBEsol against r²SCAN+rVV10": {"on_each_member's_sign": {"agree": 3, "disagree": 0}, "on_each_pair's_order": {"agree": 1, "disagree": 0, "too_close_to_tell": 2}, "mean_difference": 0.0333, "mean_absolute_difference_as_percent_of_the_mean_size": 0.5, "mean_absolute_difference_in_changes_between_members_as_percent_of_their_mean_size": 81.8}, "LDA against r²SCAN+rVV10": {"on_each_member's_sign": {"agree": 3, "disagree": 0}, "on_each_pair's_order": {"agree": 1, "disagree": 0, "too_close_to_tell": 2}, "mean_difference": -0.0667, "mean_absolute_difference_as_percent_of_the_mean_size": 0.7, "mean_absolute_difference_in_changes_between_members_as_percent_of_their_mean_size": 90.9}}}]}